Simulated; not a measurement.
{"formula": "CoSbS3", "space_group": "Pnma", "property": "point defect", "of": {"defect": "Co vacancy"}, "method": {"name": "r²SCAN supercell at one k-point, searched from several starting structures in PBEsol, corrected for its size, and set against HSE06's band edges", "program": "VASP 6.6.1, with our DFT code for the band edges and the permittivity, and pydefect 0.10.1 for the correction"}, "notes": ["Charges from +3 to −3 were calculated, in a supercell of 80 atoms whose images lie 11.1 Å apart. There, at one mean-value k-point, away from Γ, VASP relaxed 49 defect structures with PBEsol, and then, with r²SCAN, the best at each charge that the defect held. A relaxation stops, often at its first step in the second functional, once it is predicted to gain under 4 meV more in the first or 8 meV in the second, and that gain is counted. One that runs out of steps may have up to 50 meV left. The size correction (after Kumagai and Oba) uses a static permittivity of 19 to 62 by axis."], "caution": "Some of these results are doubtful; see the notes after them.", "structure": {"cell": {"a": 8.502, "b": 3.537, "c": 12.551}, "sites": [["Co", "4c", 0.1565, 0.25, 0.0463], ["Sb", "4c", 0.0191, 0.25, 0.6653], ["S", "4c", 0.1831, 0.25, 0.4925], ["S", "4c", 0.2813, 0.25, 0.2067], ["S", "4c", 0.4991, 0.25, 0.5969]], "relaxed_in": "r²SCAN", "starting_structure": "a calculated one from the Alexandria database"}, "values": {"host_band_gap_eV": 1.05, "stable_charges": [2, 0, -1, -3], "further_charges_may_be_stable": true, "transition_levels": [{"charges": "+2/0", "above_valence_band_eV": 0.16, "below_conduction_band_eV": 0.9}, {"charges": "0/-1", "above_valence_band_eV": 0.36, "below_conduction_band_eV": 0.7}, {"charges": "-1/-3", "above_valence_band_eV": 0.66, "below_conduction_band_eV": 0.4}], "formation_energy_with_fermi_level_at_valence_band_top_eV": {"+3": 2.33, "+2": 1.4, "+1": 1.57, "0": 1.71, "-1": 2.07, "-3": 3.38}, "formation_energy_with_fermi_level_in_mid_gap_eV": 1.54, "growth_for_these_energies": {"favours_the_defect": "most", "chemical_potentials_from_elements_at_0_K_eV": {"Co": -1.02}, "in_equilibrium_with": ["the phases into which the crystal would decompose, in its place", "solid CoS₂ from the Materials Project", "solid Co₃S₄ from the Materials Project"]}, "unpaired_electrons": {"+2": 1, "0": 1, "-1": null, "-3": 0}, "capture_of_a_carrier": {"charge_before": 0, "captures": "electron", "zero_phonon_line_eV": 0.7, "relaxation_energy_eV": 0.28, "mean_phonon_energy_meV": 28, "huang_rhys_factor": 10.0, "classical_barrier_to_nonradiative_capture_eV": 0.16, "emission_peak_if_radiative_eV": 0.42, "emission_width_at_300_K_eV": 0.3}}, "ground_state": {"method": "r²SCAN", "program": "our DFT code", "energy_above_hull_meV_per_atom": 36, "magnetic_order": "none"}, "notes_on_the_results": {"notes": ["Aligned by the mean electrostatic potential, HSE06's valence-band top lies 0.39 eV below r²SCAN's, and its conduction-band bottom 0.20 eV above r²SCAN's, whose gap is 0.46 eV with the supercell's settings. These values leave out spin–orbit coupling, which hardly changes the ground state's gap. Unless it is said below, a deep level stays put while those edges move, so its depth changes by that edge's shift.", "The level (+2/0) takes more than one electron at once, but there the charge +1 lies 0.02 eV higher, so near that a negative U isn't shown. The level (−1/−3) is where those two charges cross, but the charge −2 may be stable between them, since not every starting structure settled in the search for a distortion that traps its hole. The charge of −1 may not be stable at all, since the state at a charge of −2 may lie lower.", "At a charge of −3, its 6 nearest S (at first 2.24 to 2.33 Å away) move by up to 0.3 Å outwards. At a charge of −1, its 6 nearest S (at first 2.24 to 2.33 Å away) move by up to 0.5 Å outwards and 0.4 Å inwards, and two S have formed a bond of 2.09 Å. At a charge of 0, with one unpaired electron and 79% of the atoms' spin on one S and two Co, its 6 nearest S (at first 2.24 to 2.33 Å away) move by up to 0.5 Å outwards and 0.5 Å inwards, and two S have formed a bond of 2.09 Å. At a charge of +2, with one unpaired electron and 77% of the atoms' spin on one S and two Co, one S atom nearby moves 2.0 Å, into the empty site, and then has 2 S at 2.08 to 2.13 Å.", "At a charge of +1 it or the atoms near it can rearrange, but the best such structure that was found misses being stable by 0.02 eV where it comes nearest: its 6 nearest S (at first 2.24 to 2.33 Å away) move by up to 0.4 Å outwards and 0.4 Å inwards, and 4 atoms have between them formed 2 S–S bonds of 2.08 to 2.11 Å.", "These energies put the crystal 36 meV per atom above its competing phases of other formulas, so it is taken as level with them, which narrows the chemical potentials' range or fixes them.", "At a charge of 0 the defect can capture an electron from the conduction-band bottom, which frees 0.70 eV. The atoms then move, by 3.6 amu^½ Å in mass-weighted distance, and give 0.28 eV to phonons, so the emission peaks at 0.42 eV. Of that relaxation, 0.06 eV is the correction for the cell's size, mostly for the ions' polarisation beyond it. The motion and its forces are only those within the cell. By the forces that set off that motion, the phonons' mean energy is 28 meV, and so the Huang–Rhys factor is 10. That makes the band 0.21 eV wide at half its height in the cold, and 0.30 eV at 300 K. The two states' parabolas cross 0.16 eV up, which is the classical barrier to capture without light. Any error in HSE06's gap passes into these energies. Stiff modes rule the phonons' mean energy, so the Huang–Rhys factor is a lower bound. In our tests in GaN, this method's emission peaks were 0.15 to 0.9 eV too low.", "At a charge of −1 or above, the vacancy's holes can bond the anions around it in many ways. So further starting structures brought those anions together, or moved one towards the empty site. The most promising new structures, if any, were also relaxed in r²SCAN, and count where it finds them clearly lower. A still lower one isn't ruled out. The spin isn't settled, since with two unpaired electrons the charge of −1 lies only about 0.06 eV higher than with none. That near the valence-band top, and at so high a charge, (+2/0) may not lie in the gap at all, given the error of the correction for the cell's size. Not every starting structure settled in the search for a distortion that traps a hole at a charge of −3, so a lower state at a charge of −2 may have been missed.", "These further numbers aren't settled. With a calculated band mass of 0.78 free-electron masses, a hydrogen-like model would bind the hole at a charge of −2 by roughly 0.095 eV.", "With the Fermi level at the valence-band top, Sb on Co's site and a distant vacancy of Sb together cost 0.5 eV less, so there this vacancy may turn into such a pair.", "At a charge of +3, where it isn't stable, the last carriers may be the band's own, which only so small a cell holds near the defect. The level (+2/0) lies inside r²SCAN's own valence band, and would leave the gap if it moved with that edge to HSE06's. Each charge's spin was chosen at a k-point that splits degenerate levels, and in PBEsol unless another came close there, so a higher one may be the true one. Only the nearest neighbours are listed, so longer bonds may be left out. HSE06 may make the gap of a non-magnetic compound of Co far too wide, as it does pyrite's by over 1 eV, so levels may lie nearer one edge or both than is given. The edges' error also passes into the formation energies of charged states, and of those with a shallow or localised carrier.", "The remaining notes are on the crystal's structure and ground state.", "In r²SCAN, a gap as narrow as this crystal's is often half the real one, or less."], "on_the_method": {"known_error": "This sort of defect wasn't checked systematically, but donors' levels deeper than 0.1 eV were 0.4 eV from measured ones on average, and anion vacancies' 0.6 eV; formation energies were 0.5 eV off for Schottky and Frenkel pairs, nearly all in halides, and a like calculation of neutral oxygen vacancies was 0.8 eV off."}}, "run_times": {"this_property": ["Our DFT code, r²SCAN single point (20 atoms, 32 k-points): 16 s on 4 vCPUs (Intel Xeon).", "Our DFT code, r²SCAN single point (20 atoms, 165 k-points): 17 s on 16 vCPUs (Intel Xeon).", "Our DFT code, HSE06 single point with band energies (20 atoms, 48 k-points, bands at 5 k-points): 94 s on 32 vCPUs (AMD EPYC).", "Our DFT code, r²SCAN single point with band energies (20 atoms, 64 k-points, bands at 4 k-points): 33 s on 4 vCPUs (Intel Xeon).", "Our DFT code, r²SCAN DFPT Γ-point phonons, permittivity and Born charges with their ground state (20 atoms, 60 k-points, further k-points of its own for the field's response): 5.7 min on 16 vCPUs (Intel Xeon).", "Our DFT code, r²SCAN DFPT Γ-point phonons with their ground state (20 atoms, 240 k-points): 4.7 min on 16 vCPUs (Intel Xeon).", "pydefect, finite-size charge corrections, 57 runs: 2 to 5 s each on 4 vCPUs, summing to 2.7 min.", "Its runs, timed or not, include those on the perfect crystal, and any on an element, but not those behind its hull of competing phases."]}}